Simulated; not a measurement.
{"step": "CFCCHC(CF2)O* → CF2CCHCCF* + O*", "face": "θ-CuAl₂(101)", "about": "Part of a network of reactions for the thermal atomic layer deposition of CuAl2 on itself. The slab was cut from the crystal at rev-vdW-DF2's lattice (a = 6.044, c = 4.870 Å), and is 6.3 Å thick, with its lowest 42% of atoms held and Al and Cu outermost. In rev-vdW-DF2 its surface energy is 20% above that of the lowest face that was tried, (001), at chemical potentials midway between those of the film's equilibria with its two neighbouring solids. In rev-vdW-DF2's tests of this slab with Cl, CO and an adatom, a finer k-mesh than the energies' moved an energy of adsorption by up to 0.03 eV (2.5%), a wider cell (where the site was the same) by 0.01 eV (1.1%), and more held layers by 0.11 eV (10.4%), where the percentages are of those energies' mean size. By rev-vdW-DF2's static energies this ending would take up more Al even at the film's Al-poor limit, so a lone fragment here binds to a face that would probably be partly covered. The film is taken to be this form of the crystal, though it may grow in another, or be amorphous.", "method": "Plane-wave PAW DFT in our DFT code. rev-vdW-DF2 made the structures and vibrations, from starts that learned potentials proposed, and r²SCAN+rVV10, optB88-vdW and RPBE are single points on those structures. optB88-vdW is close kin to rev-vdW-DF2, so their agreement shows little, and RPBE has no dispersion, so it binds large fragments too weakly. A star marks what is adsorbed. Each fragment is alone in its cell on a clean face, where a film that grows is crowded and rough. Energies are electronic, with no zero-point energy unless they say so. The slab is Al48Cu24, with its lowest 30 atoms held, in a cell of 1.41 nm² by 22.5 Å, with a dipole correction. Its k-mesh is 2×2 shifted for structures and 3×3 shifted for energies, which are extrapolated from a Gaussian smearing of 0.2 eV. Each energy had a search for lower electronic states. rev-vdW-DF2's also tested for a magnet, and the other methods have spin only where it found one. Wavenumbers are with the slab held still, so by the reduced mass the stretch of a bond to one of its atoms is too low, by up to about half where that atom is much the lighter. Reactants and products are each at their lowest found, and apart, from runs that aren't among those timed here. Atoms count as bonded within 1.22 times the sum of their covalent radii plus 0.1 Å, and hollows of different stacking aren't told apart.", "search": "The learned potential PET-MAD began 18 scans and 40 guesses with the bonds half made, and refined the lowest, which it also tried at 24 other places. Another learned potential climbed from 32 copies of the lowest tops. DFT tried 2 of the lowest paths, and a lower one may exist. Moves between sites and conformers are taken to be faster than the step. One calculator jumped between all these structures, which is the likely cause of any warning on its trajectory's energy.", "known_errors": ["Against 15 barriers of small molecules on Ru, Rh, Ir and NiAl, derived from measurements (three are those of functionals that match molecular beams, one of them RPBE), the mean absolute error was 0.41 eV (46% of the mean size) in rev-vdW-DF2, 0.50 (55%) in r²SCAN+rVV10, 0.35 (39%) in optB88-vdW and 0.16 (18%) in RPBE. On average rev-vdW-DF2 put the 7 from the gas 0.56 eV (77%) too low, the 5 splittings on the surface 0.29 eV (31%) too low and the 3 recombinations 0.28 eV (22%) too high. In rev-vdW-DF2, 29 differences between them of over 0.2 eV (0.87 on average) were 58% off, and 86% had the right sign. So rev-vdW-DF2 missed our pass mark (0.2 eV and 25%, with differences under 50% off and 85% right in sign). RPBE met it. Trends between faces are barely tested. No measured case had a halogen, a precursor or a large ligand, or was on Mo or a silicide.", "A random 162 steps were searched again on PET-MAD alone, about three times as hard and from another seed. In rev-vdW-DF2 its top was over 0.1 eV lower (about 14% of a typical barrier) in 24, and that much higher in 11. Only 10 of the lower ones were converged saddles that lead to the products, and those were at most 0.5 eV lower.", "As a test of the program alone, VASP made r²SCAN+rVV10 single points on the same structures for 1099 steps of smaller fragments without spin. Its barriers differed from our DFT code's by a mean 0.004 eV (0.6% of their mean size), and by at most 0.03."], "outcome": "The top is a saddle that was converged on DFT's forces, with a negative curvature along its mode. DFT relaxations from its two sides gave the structures before and after it. Those could stop at 0.05 eV/Å, so either may be a shelf and no true minimum.", "top_above_the_reactants_eV": {"rev-vdW-DF2": 0.62, "r²SCAN+rVV10": 0.77, "optB88-vdW": 0.58, "RPBE": 0.67, "range": "0.19 eV, 29% of their mean size (0.19 eV without RPBE)"}, "reaction_energy_eV": {"rev-vdW-DF2": -1.23, "r²SCAN+rVV10": -1.2, "optB88-vdW": -1.37, "RPBE": -1.3, "range": "0.17 eV, 13% of their mean size (0.17 eV without RPBE)", "signs": "agree"}, "rates": {"about": "By transition-state theory, at kT/h over the highest in free energy of the top and the two sides, with no tunnelling, diffusion or count of equivalent paths. Where two fragments meet, a constant is per site, and is to be multiplied by both coverages. The adsorbate's atoms vibrate harmonically on a rigid slab, with imaginary modes and those under 50 cm⁻¹ raised to that, which understates the entropy of what is loosely bound.", "°C": [200, 300, 400], "forward": {"rev-vdW-DF2_zero_point_change_to_the_top_eV": -0.1, "rev-vdW-DF2_prefactor_over_the_top_at_300_°C_per_s": "1.8e+13", "log10_rate_constant_per_s": {"rev-vdW-DF2": [7.6, 8.7, 9.4], "r²SCAN+rVV10": [6.1, 7.4, 8.3], "optB88-vdW": [8.1, 9.1, 9.8], "RPBE": [7.1, 8.3, 9.1], "range": [2.0, 1.7, 1.5], "range_without_RPBE": [2.0, 1.7, 1.5]}}, "backward": {"rev-vdW-DF2_zero_point_change_to_the_top_eV": -0.06, "rev-vdW-DF2_prefactor_over_the_top_at_300_°C_per_s": "9.3e+12", "log10_rate_constant_per_s": {"rev-vdW-DF2": [-6.2, -2.8, -0.4], "r²SCAN+rVV10": [-7.5, -3.8, -1.3], "optB88-vdW": [-7.3, -3.7, -1.2], "RPBE": [-7.4, -3.8, -1.3], "range": [1.3, 1.0, 0.9], "range_without_RPBE": [1.3, 1.0, 0.9]}}}, "in_rev-vdW-DF2": {"apart": {"CFCCHC(CF2)O*": "O to 2 Al; C to 1 Al and 1 Cu (×2); C to 1 Al", "CF2CCHCCF*": "C to 1 Al and 1 Cu (×2); C to 1 Al (×2)", "O*": "O to 3 Al"}, "along_the_path": {"before": {"eV_against_the_top_on_the_structures_mesh": -0.63, "parting_O1–C2_Å": 1.38, "bonded": "O to 2 Al; C to 1 Al and 1 Cu (×2); C to 1 Al"}, "top": {"eV_against_the_top_on_the_structures_mesh": 0.0, "parting_O1–C2_Å": 1.71, "bonded": "O to 3 Al; C to 1 Al (×2); C to 1 Al and 1 Cu (×2)"}, "after": {"eV_against_the_top_on_the_structures_mesh": -1.9, "parting_O1–C2_Å": 3.04, "bonded": "O to 3 Al; C to 1 Al (×2); C to 1 Al and 1 Cu (×2)"}}, "at_the_top": {"bonds_to_the_slab_Å": {"O1–Al(s)": [1.89, 1.9, 2.21], "C2–Al(s)": [2.08], "C5–Al(s)": [2.03], "C5–Cu(s)": [2.12], "C6–Al(s)": [2.0], "C6–Cu(s)": [2.31], "C8–Al(s)": [2.13]}, "own_bonds_Å": {"O1–C2": 1.71, "C2–C3": 1.44, "C3–C5": 1.41, "C5–C6": 1.39, "C6–F7": 1.37, "C2–C8": 1.51, "C8–F9": 1.4, "C8–F10": 1.42}, "bader_charge_e": -3.97, "bader_charges_e": {"O1": -1.48, "C2": -0.32, "C3": -0.04, "C5": -0.68, "C6": -0.14, "F7": -0.63, "C8": 0.51, "F9": -0.63, "F10": -0.64}, "work_function_eV": {"clean": 4.6, "with_it": 4.95}, "d_band_centre_of_the_bonded_atoms_when_clean_eV": -3.3, "largest_move_of_a_slab_atom_Å": 0.48, "wavenumbers_cm-1": "481i 57 65 147 176 184 187 216 237 263 276 328 350 402 435 499 538 595 673 742 756 846 908 980 991 1068 1136 1285 1445 3046", "structure_Å": "O1 0.00 0.00 -0.26; C2 -0.46 -1.10 0.98; C3 -1.32 -0.35 1.86; H4 -1.17 -0.38 2.94; C5 -2.34 0.37 1.20; C6 -3.63 0.82 1.47; F7 -4.22 0.52 2.67; C8 0.80 -1.80 1.41; F9 0.41 -2.68 2.43; F10 1.66 -0.88 2.05; Al(s) 0.88 -0.62 -1.83; Al(s) -1.42 1.23 -0.40; Al(s) 1.47 1.63 0.01; Al(s) -1.64 -2.37 -0.17; Cu(s) -3.43 -0.59 -0.34; Al(s) -4.56 1.84 0.03; Al(s) 1.69 -2.81 -0.24"}}, "doubts": ["Some of these results are doubtful; see the notes after them."], "notes_on_the_results": {"doubts": ["CFCCHC(CF2)O* moves an atom of the slab by 0.89 Å, so it doesn't simply lie on the face as that was cut."]}, "run_times": ["a search for a fragment's poses with the learned potential PET-MAD (82 atoms): 860 s on 16 vCPUs (AMD EPYC).", "a search for a step's saddles with the learned potential PET-MAD (82 atoms): 980 s on 16 vCPUs (AMD EPYC).", "rev-vdW-DF2 search for a saddle and its ends in our DFT code, with the learned potential PET-MAD choosing the steps (82 atoms): 1,317 s on 16 vCPUs (Intel Xeon).", "rev-vdW-DF2 relaxation of a slab in our DFT code (72 atoms): 53 s on 16 vCPUs (Intel Xeon).", "rev-vdW-DF2 single point on a slab in our DFT code, with a search for lower electronic states, 3 runs (72 to 82 atoms): 18 to 332 s each on 16 vCPUs (AMD EPYC, Intel Xeon).", "r²SCAN+rVV10 single point on a slab in our DFT code, with a search for lower electronic states, 2 runs (72 to 82 atoms): 110 to 152 s each on 16 vCPUs (AMD EPYC, Intel Xeon).", "optB88-vdW single point on a slab in our DFT code, with a search for lower electronic states, 2 runs (72 to 82 atoms): 28 to 41 s each on 16 vCPUs (AMD EPYC).", "RPBE single point on a slab in our DFT code, with a search for lower electronic states, 2 runs (72 to 82 atoms): 21 to 155 s each on 16 vCPUs (AMD EPYC, Intel Xeon).", "searches for saddles and their ends with a learned potential, and not DFT (82 atoms): 23 s on one shared H100.", "rev-vdW-DF2 force constants of an adsorbate by finite differences in our DFT code, 2 runs (82 atoms): 475 to 771 s each on 16 vCPUs (Intel Xeon)."]}